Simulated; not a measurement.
{"material": "amorphous B₆₆Zr₁₆Al₁₃Si₅ oxynitride with 38% N", "nominal_atomic_percent": {"Al": 5.53, "B": 28.1, "N": 21.82, "O": 35.6, "Si": 2.13, "Zr": 6.81}, "how_its_cells_were_made": "The learned potential PET-MAD-S 1.6 cooled 6 melts of about 101 atoms (starting temperature 2900 to 3600 K) at 81 to 98 K/ps, with its pressure corrected to DFT's, to 45% of their starting temperature, and then to 300 K in a few ps. VASP, in r²SCAN+rVV10 without spin, then relaxed each glass's atoms and volume at 0 K. Springs kept the hot anions from pairing. So fast a quench leaves more disorder than a real glass has, and the composition may really crystallise or unmix.", "caution": "Some of these results are doubtful; see the notes after them.", "cell": "Number 3 of 6. One cell's values scatter about the glass's.", "atoms_in_the_cell": {"Al": 6, "B": 28, "N": 22, "O": 36, "Si": 2, "Zr": 7}, "structure": {"method": "A learned potential's quench, last relaxed in r²SCAN+rVV10 by our DFT code.", "cubic_cell_side_angstrom": 10.616, "positions_angstrom": {"Al": [[9.85, 6.61, 9.55], [4.51, 0.36, 8.81], [7.29, 9.73, 5.6], [6.46, 8.7, 8.75], [9.53, 10.37, 9.09], [3.04, 4.04, 3.87]], "B": [[10.33, 1.42, 3.56], [2.17, 2.92, 6.96], [1.14, 8.67, 9.08], [7.48, 3.99, 6.57], [4.88, 4.37, 2.13], [5.72, 3.69, 4.49], [8.93, 0.3, 6.52], [0.2, 7.57, 2.65], [8.59, 6.47, 2.93], [6.25, 6.37, 2.18], [2.2, 6.52, 9.33], [1.64, 10.55, 4.53], [9.66, 3.41, 3.1], [1.11, 5.16, 6.25], [7.39, 4.1, 2.42], [5.71, 1.98, 2.56], [9.96, 8.86, 0.58], [7.1, 8.27, 3.31], [3.46, 1.27, 3.6], [9.37, 2.35, 7.73], [10.35, 5.33, 1.62], [7.69, 2.22, 5.86], [7.15, 0.76, 9.32], [8.12, 5.76, 8.06], [2.5, 0.44, 6.67], [1.32, 6.43, 4.41], [2.75, 1.85, 0.06], [7.23, 2.25, 0.7]], "N": [[1.01, 7.26, 8.92], [6.3, 8.89, 6.89], [0.86, 6.43, 5.8], [9.01, 6.83, 7.71], [0.41, 0.3, 4.05], [8.44, 5.22, 9.39], [4.71, 9.19, 9.18], [1.38, 3.93, 6.47], [5.32, 5.53, 1.42], [9.97, 6.33, 2.55], [4.78, 1.05, 3.12], [6.09, 7.76, 2.46], [9.47, 0.92, 7.68], [7.47, 5.64, 2.53], [4.56, 4.39, 4.91], [7.06, 5.18, 7.22], [0.15, 8.63, 1.73], [7.89, 0.84, 5.69], [8.51, 3.01, 6.79], [7.53, 3.62, 0.93], [5.95, 3.48, 2.94], [6.69, 3.27, 5.51]], "O": [[3.62, 3.97, 2.21], [2.79, 2.29, 4.13], [3.69, 0.1, 7.23], [8.31, 7.67, 3.59], [10.58, 5.49, 0.27], [1.08, 7.62, 3.7], [7.69, 10.07, 9.24], [1.84, 1.6, 6.86], [4.19, 6.62, 7.04], [10.43, 2.73, 4.01], [10.07, 10.22, 0.15], [1.97, 10.1, 5.81], [7.84, 1.68, 10.16], [6.79, 9.47, 3.94], [4.2, 8.68, 4.71], [6.55, 7.15, 9.57], [0.17, 9.35, 8.35], [9.27, 8.01, 10.42], [1.91, 5.37, 3.85], [3.21, 7.07, 10.07], [10.05, 2.94, 8.79], [3.7, 9.06, 1.24], [3.38, 3.26, 7.66], [2.7, 10.6, 3.54], [3.71, 1.17, 10.05], [2.1, 9.36, 9.75], [2.28, 5.23, 8.94], [10.25, 3.97, 1.91], [6.46, 1.47, 1.5], [2.54, 3.17, 10.3], [9.05, 9.5, 6.25], [4.85, 4.44, 9.19], [8.37, 3.53, 3.3], [9.81, 1.24, 2.28], [6.07, 1.14, 8.67], [1.93, 1.33, 1.0]], "Si": [[3.28, 4.0, 9.16], [3.55, 8.67, 10.29]], "Zr": [[4.38, 8.58, 6.66], [6.37, 5.37, 10.25], [10.32, 7.9, 6.85], [0.77, 0.03, 1.9], [4.99, 4.89, 6.85], [4.71, 9.4, 2.97], [9.36, 3.73, 10.4]]}}, "density": {"method": "The volume that VASP's r²SCAN+rVV10 gave after the learned potential's quench.", "known_error": "It was 4% from the measured density (root mean square) in 45 oxide glasses and dense films.", "g_per_cm3": 2.84}, "thermal_conductivity": {"method": "Calculated by the harmonic theory of Allen and Feldman, in r²SCAN+rVV10 without spin, by our plane-wave PAW DFT code. That relaxed the cell's atoms again at its volume, to 0.003 eV/Å, and found its force constants by perturbation theory, at 500 eV and Γ. They were interpolated to 4×4×4 wavevectors, with the long-ranged forces of the Born charges. A mode's diffusivity sums its couplings to the others by the heat flux, and we gave that sum's delta function a Gaussian's standard deviation of 1.8 meV, which is four spacings of the lower half of the modes. The modes have Bose–Einstein statistics, and the structure is frozen at every temperature. Anharmonicity, the long free paths of sound waves, any electrons' heat and a film's interfaces are left out.", "known_error": "It usually reads low, and it failed its check on films. For about 55 bulk oxide glasses at room temperature, it gave a median 0.8 of the measured value, and 0.65 to 1.1 for eight in ten. About a quarter of those were measured as diffusivities, which we multiplied by our own heat capacities. For 19 oxide and nitride films the median was 0.8 too, but that range was 0.5 to 1.6, and it predicted the changes between one laboratory's films no better than assuming none. In–Zn and In–Ga–Zn oxides read 0.45 to 0.75, and no oxide of Hf or Zr could be checked. Other temperatures are nearly unchecked, and the cold values can be much lower still, as Si₃N₄'s was at 100 K.", "at_300_k_w_per_m_k": 0.7, "along_x_y_and_z_at_300_k_w_per_m_k": [0.608, 0.8, 0.691], "by_temperature_w_per_m_k": {"100 K": 0.344, "150 K": 0.474, "200 K": 0.57, "250 K": 0.642, "300 K": 0.7, "400 K": 0.783, "500 K": 0.839, "600 K": 0.878}}, "dielectric_response": {"method": "Perturbation theory in r²SCAN+rVV10 by our DFT code, on a shifted 2×2×2 mesh, with the ions' part from the harmonic modes at Γ. One soft mode can dominate that part in a cell.", "known_error": "These weren't themselves checked against measurements. In 356 oxide cells both constants were a median 2% above those of a method in VASP, whose static constant erred by about 25% against measured oxides. That one was 1.6 to 1.8 times too high for five of nine films with much La or Zr, and only 0.4 to 0.6 of the four highest measured constants, those of Nb₂O₅, SrTa₂O₆, LaLuO₃ and a bismuth borate.", "electronic_dielectric_constant": 3.26, "static_dielectric_constant": 6.9, "mean_born_charges_e": {"Al": 2.86, "B": 2.14, "N": -2.13, "O": -1.86, "Si": 3.49, "Zr": 4.24}}, "notes_on_the_results": {"caution": ["In this cell, as last relaxed in r²SCAN+rVV10 by our DFT code, boron has only two neighbours within 2 Å at 1 of 28 sites. The learned potential's fast quench often leaves such atoms, which a real glass needn't have. In r²SCAN+rVV10, cells with them typically have a harmonic mode at 1,800 to 2,100 cm⁻¹, which cells without them lack."]}, "run_times": ["r²SCAN+rVV10 relaxation, perturbation theory with a field and Allen–Feldman sums in our DFT code (101 atoms): 409 s on 16 vCPUs (AMD EPYC)."]}